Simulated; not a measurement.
{"formula": "SrLa2Ag6", "space_group": "P6/mmm", "property": "electric field gradients and quadrupole couplings", "method": {"name": "r²SCAN", "program": "dft", "known_error": "In our tests on 74 crystals, 83 quadrupole couplings of various elements lay typically 10% from the measured ones, and within 25% four times in five, though small ones can be far off."}, "notes": ["The gradients are for atoms at rest. Vzz is the tensor's principal value of largest size. A coupling is the size of eQVzz/h, for the isotope's tabulated quadrupole moment Q (Stone, IAEA, INDC(NDS)-0833, 2021)."], "caution": "Some of these results are doubtful; see the notes after them.", "values": {"sites": {"Sr": {"Vzz_1e21_V_per_m2": 2.66, "asymmetry": 0.0, "isotope": "87Sr", "quadrupole_coupling_size_MHz": 19.6, "highest_NQR_line_MHz": 3.27}, "La": {"Vzz_1e21_V_per_m2": 1.81, "asymmetry": 0.0, "Vzz_axis": "along c", "isotope": "139La", "quadrupole_coupling_size_MHz": 9.0, "highest_NQR_line_MHz": 1.93}, "Ag": {"Vzz_1e21_V_per_m2": 9.92, "asymmetry": 0.43}}}, "structure": {"cell": {"a": 8.297, "c": 3.816}, "sites": [["Sr", "1a", 0, 0, 0], ["La", "2c", "1/3", "2/3", 0], ["Ag", "6k", 0.3342, 0, 0.5]], "relaxed_in": "r²SCAN", "starting_structure": "a calculated one from the Alexandria database"}, "ground_state": {"method": "r²SCAN", "program": "dft", "energy_above_hull_meV_per_atom": 22, "magnetic_order": "none"}, "notes_on_the_results": {"notes": ["At Sr and Ag, a coarser mesh of k-points may change the gradient by up to a quarter, or by 0.04 × 10²¹ V/m² where it is small."]}, "run_times": {"this_property": ["r²SCAN single point with electric field gradients (9 atoms, 2,100 k-points): 16 s on 16 vCPUs (AMD EPYC).", "r²SCAN single point with electric field gradients (9 atoms, 1,088 k-points): 37 s on 4 vCPUs (AMD EPYC).", "Together these used 6.7 vCPU-minutes."]}}